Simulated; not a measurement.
{"material": "amorphous C₉₁H₉ at 2.771 g/cm³", "family": "covalent amorphous films", "design": {"base": "C", "second": "H", "second_percent": 9, "third": null, "third_percent": 0, "fourth": null, "fourth_percent": 0, "packing": 84}, "nominal_atomic_percent": {"C": 91.0, "H": 9.0}, "method": "Learned potentials (NEPs) cooled 6 melts of about 110 atoms (starting temperature 4000 K) at 35 to 560 K/ps, at the design's density. Of several coolings of each, the amorphous one of lowest energy was annealed by the learned potential PET-MAD. The amorphous ones were 6 from NEP89. r²SCAN+rVV10 then relaxed each glass's atoms at 0 K. Springs hindered gas molecules from forming while it was hot, and where there is Si they also hinder any O from bonding to C or H. The density is an input. So fast a quench leaves far more dangling bonds than a real film has, and the composition may really crystallise or unmix. VASP then calculated the cells in r²SCAN+rVV10 at one k-point, without spin. A cell counts as relaxed if no force is over 0.15 eV/Å. A learned potential proposes how the ions follow a strain or a field, and directions in which it slides are pinned. That can leave one cell's modulus a fifth too high. The moduli are Voigt's averages, an upper bound. Neighbours are counted within 0.4 Å of the sum of their covalent radii but not across four-membered rings, and their means are over the atoms other than hydrogen. The mean bond length averages each kind of bond's median, and leaves out bonds to hydrogen. The formation energy is from the elements' crystals and molecules, whose runs had their own cutoff and k-meshes, with no correction. The electrons' responses are plain r²SCAN's. The spectrum is of independent electrons on a finer mesh, with the empty bands raised by HSE06's shift. The index is at 633 nm, from ε∞ in a finite field, with that spectrum's dispersion. A defect's absorption can pull a cell's index below √ε∞.", "check_against_measurements": {"summary": "Against measurements on deposited films, at their measured densities, this method's mean error, and its root-mean-square error in a change, were: Young's modulus 15% high and 31% (9 cases, and 4 with no value); index 31% high and 76% (10 cases, and 7 with no value); dielectric constant κ 4% low and 23% (13 cases, and 1 with no value). Over amorphous materials of all sorts, they were 1% high and 2% for 50 bond lengths, and 1% high and 13% for 53 coordination numbers. The index did no better than predicting no change. No formation energy or thermal conductivity was compared.", "properties": {"Young's modulus": {"bar": "missed, with an error in a change of 31%, against a bar of 22% and 143% for predicting no change", "least_change_taken_as_resolved": "37%"}, "dielectric constant κ": {"bar": "missed, with an error in a change of 23%, against a bar of 15% and 40% for predicting no change", "least_change_taken_as_resolved": "27%"}, "mean bond length": {"bar": "missed, with an error in a change of 2.7% among films, against a bar of 2% and 22% for predicting no change", "least_change_taken_as_resolved": "4%"}, "mean coordination number": {"bar": "missed, with an error in a change of 13% (15% among films), against a bar of 10% and 69% for predicting no change", "least_change_taken_as_resolved": "17%"}}, "failed": {"refractive index": "an error in a change of 76%, against a bar of 3.5% and 18% for predicting no change"}}, "density_g_per_cm3": {"mean": 2.771, "standard_error": 0.0, "cells": 6}, "youngs_modulus_gpa": {"mean": 497.1, "standard_error": 6.499, "cells": 6}, "mean_coordination": {"mean": 3.454, "standard_error": 0.021, "cells": 6}, "mean_bond_length_angstrom": {"mean": 1.492, "standard_error": 0.003, "cells": 6}, "formation_energy_ev_per_atom": {"mean": 0.523, "standard_error": 0.01, "cells": 6}, "pressure_gpa": {"mean": 10.651, "standard_error": 1.529, "cells": 6}, "reuss_lower_bound_on_youngs_modulus_gpa": 450.738, "neighbours": {"C": {"C": {"number": 3.353, "median_distance_angstrom": 1.492}, "H": {"number": 0.101, "median_distance_angstrom": 1.083}}, "H": {"C": {"number": 1.0, "median_distance_angstrom": 1.083}}}, "notes_on_the_results": {"remarks": ["Cell 1 gave no response to a field. Its gap in r²SCAN is under 0.25 eV, which is too narrow for a finite field.", "Cell 2 gave no response to a field. Its gap in r²SCAN is under 0.25 eV, which is too narrow for a finite field.", "Cell 3 gave no response to a field. Its ε∞ was very uneven or far too large, as a level in the gap can make it, and is left out.", "Cell 4 gave no response to a field. The electrons didn't reach self-consistency.", "HSE06's highest filled and lowest empty levels at Γ, which may be a defect's, lie 0.51, 0.61, 1.10, 0.52 eV apart in the cells. It puts the six levels on each side of the gap 0.61 eV further apart, on average, than r²SCAN does."]}, "run_times": ["melt and quenches on learned NEPs in LAMMPS, and an anneal on PET-MAD-S 1.6, 6 runs (108 to 110 atoms): 7,916 to 8,216 s each on 4 vCPUs (AMD EPYC).", "r²SCAN+rVV10 relaxation in VASP, 6 runs (108 to 110 atoms): 335 to 689 s each on 16 vCPUs (AMD EPYC, Intel Xeon).", "r²SCAN response to a field in VASP, with no result, 3 runs: 43 to 1,177 s each on 16 vCPUs (AMD EPYC, Intel Xeon).", "r²SCAN+rVV10 elastic constants in VASP, 6 runs (108 to 110 atoms): 578 to 2,547 s each on 16 vCPUs (AMD EPYC).", "HSE06 levels in VASP, 4 runs (108 to 110 atoms): 58 to 99 s each on 16 vCPUs (AMD EPYC).", "r²SCAN optical spectrum in VASP, 4 runs (108 to 110 atoms): 314 to 495 s each on 16 vCPUs (AMD EPYC).", "r²SCAN response to a field in VASP (110 atoms): 1,221 s on 16 vCPUs (AMD EPYC).", "r²SCAN+rVV10 force constants in VASP (110 atoms): 467 s on 16 vCPUs (Intel Xeon)."]}